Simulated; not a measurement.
{"formula": "Na2BiAtO6", "space_group": "P2_1/c", "property": "refractive index and optical absorption", "method": {"name": "r²SCAN with spin–orbit coupling, by independent particles, with the shift that would give HSE06's gap without the coupling, and without excitons, local fields or phonons", "program": "dft", "known_error": "In our tests it missed 15 measured gaps of compounds of Tl, Pb or Bi by 0.4 eV on average, mostly too low, and eight refractive indices were 4% too high."}, "notes": ["Each transition is smeared by 0.1 eV, which limits how well an onset is placed.", "The remaining notes are on the crystal's structure and ground state.", "Nearly all the compounds of At from which the hull is built are copies of like elements' compounds, so a missing competing phase is likelier than usual.", "Spin–orbit coupling, left out unless a result names it, is strong in At. In our r²SCAN tests it raised four astatides' formation energies by 0.2 eV per At atom, lowered KAtF₄'s by as much, and narrowed the astatides' gaps by up to 0.9 eV.", "With spin–orbit coupling a gap in r²SCAN is usually too narrow, so it needn't be nearer the real one than the gap without."], "structure": {"cell": {"a": 5.671, "b": 5.806, "c": 9.901, "beta": 125.01}, "sites": [["Na", "4e", 0.2608, 0.0467, 0.7496], ["Bi", "2a", 0, 0, 0], ["At", "2d", 0.5, 0, 0.5], ["O", "4e", 0.14, 0.0407, 0.2483], ["O", "4e", 0.2498, 0.6998, 0.0565], ["O", "4e", 0.3597, 0.1988, 0.0571]], "relaxed_in": "r²SCAN", "starting_structure": "a guess, made by putting other elements into another crystal's structure, with its cell estimated from like compounds, by learned potentials and a fit to DFT's volumes"}, "values": {"refractive_index_at_long_wavelengths": 2.73, "electronic_permittivity": 7.47, "refractive_index_at_589_nm": 3.01, "refractive_index_at_589_nm_by_polarisation": {"at 4° from a": 2.79, "nearly perpendicular to the ab plane": 2.97, "along b": 3.24}, "birefringence_at_long_wavelengths": 0.028, "birefringence_at_589_nm": 0.448, "abbe_number": null, "onset_of_direct_absorption_at_1_per_μm_eV": 1.57, "onset_above_band_gap_eV": 0.76, "onset_of_direct_absorption_at_10_per_μm_eV": 1.78, "direct_absorption_at_589_nm_per_μm": 44, "efficiency_of_an_ideal_solar_cell_0.5_μm_thick_by_direct_absorption_percent": 12.2}, "ground_state": {"method": "r²SCAN", "program": "dft", "energy_above_hull_meV_per_atom": 29, "magnetic_order": "none"}, "notes_on_the_results": {"notes": ["Every transition is moved up by 0.55 eV, which without the coupling would make the least direct gap 1.73 eV, as in HSE06. The coupling narrows r²SCAN's least direct gap by 0.16 eV, to 1.03 eV, which the shift makes 1.57 eV. It narrows r²SCAN's band gap by 0.17 eV, and the same change turns the 0.99 eV in HSE06 into 0.81 eV.", "The polarisations' onsets lie close together: their spread, from where one reaches 1 per μm to where all do, is 0.07 eV.", "Up to 9 eV, the mean ε₂, smoothed by 0.1 eV, has peaks of 11 at 2.1 eV, 5.4 at 4.0 eV and 7.6 at 5.6 eV.", "Light of 589 nm lies above the direct gap, so the index there is the real part of a complex one, which we haven't tested and which can change fast with the wavelength. The mean index doesn't rise from 656 nm to 486, where it is 3.90 and 1.99, so it has no Abbe number.", "Sunlight (AM1.5G) offers 53.8 mA/cm² above the band gap of 0.81 eV, of which a film 500 nm thick on a mirror, with no reflection at its front, absorbs 26.0 by direct transitions. With only the radiative loss of a perfect absorber with that gap, a film's efficiency would be 12.2%. With so indirect a gap a real film also absorbs with a phonon's help, as silicon does, and could be far more efficient.", "Without the coupling, by the same functional and shift, absorption would reach 1 per μm at 1.73 eV, which is 0.74 eV above its band gap of 0.99 eV; at 589 nm the absorption would be 33 per μm and the index 3.54; a film's efficiency would be 13.3%.", "The remaining notes are on the crystal's structure and ground state.", "At its size, the gap in r²SCAN is typically 20 to 40% too narrow, by our tests, and can be under half the real one."]}, "run_times": {"this_property": ["r²SCAN single point (20 atoms, 36 k-points): 17 s on 4 vCPUs (Intel Xeon).", "HSE06 single point with band energies (20 atoms, 60 k-points, bands at 7 k-points): 95 s on 16 vCPUs (Intel Xeon).", "r²SCAN+SOC single point with band energies (20 atoms, 60 k-points, with a search for the band edges over many further k-points): 5.3 min on 16 vCPUs (AMD EPYC).", "r²SCAN+SOC ground state and band symmetries (20 atoms, 144 k-points): 4.1 min on 16 vCPUs (Intel Xeon).", "r²SCAN+SOC single point with independent-particle optics (20 atoms, 108 k-points, 864-point k-mesh for the optics, 118 empty bands): 33 min on 16 vCPUs (AMD EPYC).", "r²SCAN single point with independent-particle optics, 2 runs (20 atoms, 108 k-points, 59 empty bands): 4.0 min (864-point k-mesh for the optics) and 5.3 min (k·p interpolation between the k-points) on 16 vCPUs.", "Together these used 14 vCPU-hours."]}}